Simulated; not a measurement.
{"material": "amorphous SiO₂/largely crystalline HfO₂ with an oxide layer of 50% Ba and 50% Nb", "family": "dipole layers between amorphous silica and largely crystalline hafnia", "design": {"dopant": "Ba", "codopant": "Nb", "share": 50}, "added_cations_1e14_per_cm2": {"Ba": 3.63, "Nb": 3.63}, "method": "Learned potentials made this structure. NEP89 quenched the two films, and PET-MAD relaxed them, and then, with every mass set to 25 u, melted the middle of the stack at 5000 K, held it at 3200 K for 4.5 ps, cooled it to 1400 K in 9 ps and then to 100 K, and relaxed it. r²SCAN at 500 eV (PAW, Γ point, dipole correction) then relaxed it for up to 12 steps, towards 0.12 eV/Å. Atoms tagged 0 stayed where the potentials put them, and those tagged 2 moved as one body. The undoped stacks' and crystalline oxides' values were calculated beforehand in the DFT code, with the same PAW files. A threshold shift is the vacuum step of a blank, which is the same stack with a layer of HfO₂, less this stack's.", "check_against_measurements": "This method missed its check: for six elements, differences between mean shifts were 0.32 V off, where 0.25 was allowed and predicting no change gives 0.44. That supports a large change's direction, and not its size. The other quantities are unchecked. No measured shift was compared for Ba. No measured shift was compared for Nb.", "limits": "There is no silicon channel, gate metal or fixed charge, and the layer was put at the interface by hand. The potentials have no explicit long-range electrostatics. PET-MAD's energies favour large dipoles more than r²SCAN's do, so it probably exaggerates differences between layers. The slab's free faces can set its gap. The melt's height is fixed by an assumed volume for each oxide, which the added thickness mostly repeats.", "note": "This is one small glass. Its step scatters from glass to glass by 0.6 to 1.2 V, depending on the layer, so only the mean of many is a prediction. A state's shares are as the DFT code divides it among the atoms, and another division would give other shares.", "zero_of_the_shifts": "The blank only adds HfO₂ to HfO₂, which should shift nothing, yet its vacuum step lies 0.26 ± 0.05 V from that of the stack with no layer, for an unknown cause. So the zero of these shifts is unsure by about that much, and those from the blank were mostly more negative than the measured ones.", "threshold_shift_of_all_cells_V": {"mean": -0.804, "standard_error": 0.074, "cells": 128, "mean_from_the_stack_with_no_layer": -0.539}, "r2SCAN": {"vacuum_step_hafnia_less_silica_eV": -1.368, "slab_gap_eV": 3.233, "highest_filled_state_shares": {"O": 0.93, "Si": 0.05, "Hf": 0.0, "Ba": 0.02, "Nb": 0.0}, "lowest_empty_state_shares": {"O": 0.33, "Si": 0.01, "Hf": 0.04, "Ba": 0.0, "Nb": 0.62}, "threshold_shift_V": -0.06, "largest_force_left_eV_per_angstrom": 0.289, "dopants": {"Ba": {"effective_coordination_number": 5.63, "oxygen_bond_angstrom": 2.771, "share_of_its_oxygens_on_Si": 0.42, "share_of_its_oxygens_on_Hf": 0.47}, "Nb": {"effective_coordination_number": 4.33, "oxygen_bond_angstrom": 1.904, "share_of_its_oxygens_on_Si": 0.06, "share_of_its_oxygens_on_Hf": 0.71}}, "Si_O_Si_bridges": 46, "oxygens_on_one_Si": 4, "O_O_bonds": 0}, "structure_from_the_learned_potentials": {"cell_angstrom": [10.5, 10.5, 30.0], "elements": "O Si Si Si O O O Si O O O Si Si O Si O Si Si Si O Si O O Si O O O Si Si O O O O O Si O O Si O O Si O O O O Si O O Si O O O O Si O Si O O O Si Si O O Si O O O O O O O O O O O O O O O Hf O O O Hf O O O Hf O O Hf O Hf O O O O Hf O O O Hf O O Hf O O Hf Hf Hf O O O Hf O Hf O O O O O Hf Hf Hf Hf O O O Hf Hf O O Hf O O O Hf Hf Hf O Hf O O O O Ba Nb O O O O Ba O O Ba Nb O O O O O Nb O Nb Ba O", "tags": "0011110000011011100100011010011000111010011111001101010011111000110111101221211111121212122121112112222112212112212122121212211112221222112122211111111111111111111111", "positions_angstrom": [[3.377, 3.662, 6.014], [4.443, 4.417, 6.998], [7.102, 6.51, 9.152], [3.298, 1.105, 13.556], [7.704, 7.274, 12.53], [1.505, 6.548, 12.187], [4.053, 10.207, 8.462], [3.452, 9.07, 7.46], [10.32, 10.194, 5.827], [0.429, 7.787, 7.11], [9.6, 4.135, 7.325], [3.656, 8.977, 12.104], [4.723, 0.035, 9.903], [0.727, 4.237, 5.37], [4.816, 3.788, 12.786], [3.646, 1.092, 10.49], [0.879, 7.959, 11.5], [1.226, 7.245, 8.459], [0.24, 4.218, 8.444], [3.479, 4.85, 13.03], [5.361, 7.169, 6.942], [0.87, 9.965, 8.282], [9.397, 2.346, 5.336], [8.477, 8.789, 12.753], [0.87, 1.167, 10.142], [4.699, 8.564, 6.555], [8.156, 2.161, 11.007], [9.644, 3.925, 5.738], [10.428, 0.563, 8.957], [2.069, 9.057, 11.727], [8.998, 0.101, 9.568], [4.219, 6.012, 6.875], [7.773, 5.666, 7.97], [6.551, 6.678, 5.95], [2.199, 1.733, 10.882], [4.821, 3.576, 11.15], [10.08, 3.696, 9.832], [0.819, 9.331, 6.782], [4.382, 2.317, 13.448], [2.749, 7.837, 8.297], [1.814, 3.294, 6.216], [8.346, 7.113, 10.028], [2.108, 1.494, 12.501], [3.959, 10.142, 13.196], [6.186, 4.29, 13.364], [3.113, 6.126, 12.065], [6.019, 4.172, 6.605], [0.948, 5.666, 8.555], [7.815, 0.594, 10.576], [6.29, 0.536, 9.928], [9.992, 1.498, 7.704], [10.02, 8.424, 12.226], [1.41, 1.772, 5.806], [3.718, 4.126, 10.096], [2.364, 9.515, 6.331], [7.235, 5.285, 6.46], [3.934, 7.44, 12.568], [2.35, 3.297, 10.46], [0.691, 7.765, 9.914], [9.294, 3.395, 11.245], [7.804, 6.198, 11.328], [4.112, 3.984, 8.522], [5.928, 7.349, 8.47], [10.37, 1.303, 6.122], [6.465, 5.748, 10.469], [10.077, 3.018, 12.568], [1.483, 3.366, 7.814], [7.882, 10.05, 11.83], [4.635, 9.214, 10.841], [8.638, 4.868, 11.654], [3.399, 5.682, 10.524], [8.346, 4.826, 5.344], [0.816, 9.999, 16.67], [3.362, 5.344, 22.846], [10.361, 0.093, 22.843], [7.125, 0.061, 19.234], [6.86, 7.871, 22.656], [4.962, 6.306, 21.058], [3.071, 5.334, 19.618], [4.067, 4.206, 20.921], [8.538, 5.165, 18.476], [5.82, 3.0, 15.762], [3.004, 0.241, 18.296], [10.362, 3.87, 24.232], [3.358, 2.78, 19.782], [8.61, 2.576, 24.603], [8.616, 6.061, 20.887], [1.611, 1.207, 23.126], [8.834, 9.02, 17.391], [5.11, 7.829, 24.611], [3.362, 3.869, 24.228], [3.924, 7.888, 18.618], [5.113, 1.206, 23.126], [0.075, 7.578, 18.882], [0.484, 4.841, 17.802], [8.579, 1.41, 21.131], [3.36, 2.618, 22.642], [10.389, 2.079, 20.365], [5.174, 1.305, 21.007], [1.615, 5.016, 24.662], [3.361, 0.091, 22.84], [8.611, 6.462, 23.143], [1.61, 2.576, 24.596], [5.911, 2.274, 18.39], [2.146, 3.834, 18.433], [8.612, 10.273, 24.66], [10.362, 5.346, 22.85], [6.956, 5.725, 19.562], [10.36, 9.126, 24.238], [3.353, 7.604, 20.458], [3.288, 2.427, 17.172], [5.111, 2.575, 24.598], [10.354, 2.621, 22.644], [9.57, 3.329, 17.264], [5.112, 5.015, 24.661], [0.146, 8.689, 20.656], [10.352, 7.873, 22.657], [8.608, 7.83, 24.618], [5.208, 7.565, 16.041], [6.86, 2.619, 22.643], [10.241, 0.019, 19.446], [8.611, 1.209, 23.128], [6.876, 2.119, 20.215], [5.113, 6.458, 23.139], [6.863, 3.868, 24.231], [2.087, 9.279, 20.547], [8.719, 9.008, 20.961], [8.886, 4.083, 15.63], [6.784, 9.011, 20.696], [3.361, 9.124, 24.235], [6.863, 5.344, 22.848], [1.612, 10.271, 24.656], [10.187, 5.638, 19.642], [5.11, 10.271, 24.657], [1.608, 7.83, 24.61], [8.613, 5.017, 24.664], [4.008, 6.611, 17.17], [3.323, 0.466, 20.228], [6.861, 9.124, 24.237], [1.616, 1.252, 21.065], [1.611, 6.459, 23.14], [6.862, 0.091, 22.843], [3.359, 7.869, 22.654], [6.747, 7.66, 19.32], [3.308, 4.737, 16.928], [0.707, 4.523, 14.293], [5.01, 3.429, 17.237], [10.102, 7.135, 15.717], [1.356, 6.822, 20.981], [4.696, 9.301, 20.638], [8.222, 9.095, 14.265], [7.48, 6.59, 15.23], [0.862, 2.16, 18.418], [0.691, 2.483, 16.027], [7.773, 2.218, 14.139], [0.436, 8.086, 16.951], [5.673, 5.24, 17.869], [8.725, 2.586, 19.072], [0.618, 3.984, 20.251], [2.124, 7.399, 16.678], [8.75, 1.357, 16.814], [1.821, 1.147, 16.766], [6.034, 4.018, 20.407], [8.806, 0.11, 18.195], [5.239, 9.842, 17.168], [2.776, 0.884, 15.084]]}, "structure_after_r2SCAN": {"cell_angstrom": [10.5, 10.5, 30.0], "elements": "O Si Si Si O O O Si O O O Si Si O Si O Si Si Si O Si O O Si O O O Si Si O O O O O Si O O Si O O Si O O O O Si O O Si O O O O Si O Si O O O Si Si O O Si O O O O O O O O O O O O O O O Hf O O O Hf O O O Hf O O Hf O Hf O O O O Hf O O O Hf O O Hf O O Hf Hf Hf O O O Hf O Hf O O O O O Hf Hf Hf Hf O O O Hf Hf O O Hf O O O Hf Hf Hf O Hf O O O O Ba Nb O O O O Ba O O Ba Nb O O O O O Nb O Nb Ba O", "tags": "0011110000011011100100011010011000111010011111001101010011111000110111101221211111121212122121112112222112212112212122121212211112221222112122211111111111111111111111", "positions_angstrom": [[3.377, 3.662, 6.014], [4.443, 4.417, 6.998], [7.119, 6.532, 9.152], [3.365, 1.054, 13.435], [7.842, 7.368, 12.53], [1.536, 6.615, 12.177], [4.053, 10.207, 8.462], [3.452, 9.07, 7.46], [10.32, 10.194, 5.827], [0.429, 7.787, 7.11], [9.6, 4.135, 7.325], [3.768, 8.961, 11.997], [4.761, 0.053, 9.864], [0.727, 4.237, 5.37], [4.804, 3.818, 12.765], [3.681, 1.093, 10.472], [0.944, 8.019, 11.47], [1.226, 7.245, 8.459], [0.24, 4.218, 8.444], [3.452, 4.865, 12.988], [5.361, 7.169, 6.942], [0.87, 9.965, 8.282], [9.397, 2.346, 5.336], [8.57, 8.898, 12.715], [0.881, 1.174, 10.12], [4.699, 8.564, 6.555], [8.157, 2.204, 10.966], [9.644, 3.925, 5.738], [10.428, 0.563, 8.957], [2.181, 9.075, 11.631], [8.995, 0.114, 9.541], [4.219, 6.012, 6.875], [7.773, 5.666, 7.97], [6.551, 6.678, 5.95], [2.22, 1.717, 10.851], [4.853, 3.623, 11.129], [10.078, 3.715, 9.826], [0.819, 9.331, 6.782], [4.337, 2.349, 13.375], [2.749, 7.837, 8.297], [1.814, 3.294, 6.216], [8.386, 7.166, 9.982], [2.113, 1.414, 12.452], [4.133, 10.162, 13.025], [6.119, 4.4, 13.38], [3.124, 6.148, 12.03], [6.019, 4.172, 6.605], [0.948, 5.666, 8.555], [7.814, 0.646, 10.517], [6.304, 0.6, 9.861], [9.992, 1.498, 7.704], [10.113, 8.568, 12.186], [1.41, 1.772, 5.806], [3.723, 4.137, 10.09], [2.364, 9.515, 6.331], [7.235, 5.285, 6.46], [4.007, 7.434, 12.494], [2.371, 3.287, 10.46], [0.694, 7.778, 9.903], [9.297, 3.435, 11.24], [7.892, 6.285, 11.319], [4.112, 3.984, 8.522], [5.928, 7.349, 8.47], [10.37, 1.303, 6.122], [6.524, 5.822, 10.516], [10.101, 2.988, 12.522], [1.483, 3.366, 7.814], [7.88, 10.092, 11.758], [4.743, 9.187, 10.734], [8.708, 4.942, 11.667], [3.382, 5.693, 10.49], [8.346, 4.826, 5.344], [0.877, 9.71, 16.369], [3.436, 5.062, 22.548], [10.435, -0.189, 22.544], [7.156, -0.216, 18.969], [6.935, 7.59, 22.357], [5.049, 6.046, 20.753], [3.166, 5.05, 19.321], [4.144, 3.906, 20.627], [8.608, 4.805, 18.216], [5.972, 2.618, 15.498], [3.051, -0.047, 18.033], [10.436, 3.588, 23.933], [3.414, 2.503, 19.514], [8.684, 2.295, 24.304], [8.672, 5.802, 20.585], [1.686, 0.925, 22.827], [8.918, 8.757, 17.169], [5.185, 7.547, 24.313], [3.436, 3.587, 23.93], [3.912, 7.614, 18.289], [5.187, 0.924, 22.827], [0.146, 7.3, 18.567], [0.566, 4.576, 17.526], [8.651, 1.116, 20.848], [3.434, 2.336, 22.344], [10.469, 1.796, 20.103], [5.238, 1.03, 20.721], [1.69, 4.735, 24.364], [3.436, -0.191, 22.541], [8.686, 6.18, 22.844], [1.685, 2.294, 24.298], [6.004, 2.025, 18.123], [2.238, 3.562, 18.131], [8.686, 9.991, 24.361], [10.436, 5.064, 22.552], [7.004, 5.426, 19.243], [10.435, 8.844, 23.94], [3.417, 7.3, 20.141], [3.398, 2.138, 16.939], [5.186, 2.293, 24.299], [10.428, 2.34, 22.346], [9.647, 3.049, 17.05], [5.186, 4.734, 24.363], [0.217, 8.407, 20.343], [10.427, 7.591, 22.358], [8.683, 7.548, 24.319], [5.192, 7.29, 15.733], [6.934, 2.338, 22.345], [10.353, -0.253, 19.178], [8.685, 0.928, 22.83], [6.941, 1.823, 19.934], [5.188, 6.176, 22.841], [6.937, 3.587, 23.932], [2.158, 8.994, 20.28], [8.786, 8.751, 20.618], [8.943, 3.776, 15.434], [6.847, 8.69, 20.391], [3.436, 8.843, 23.936], [6.938, 5.063, 22.549], [1.687, 9.99, 24.358], [10.265, 5.37, 19.364], [5.185, 9.99, 24.359], [1.683, 7.548, 24.311], [8.688, 4.736, 24.365], [3.979, 6.344, 16.833], [3.392, 0.167, 19.957], [6.936, 8.842, 23.939], [1.694, 0.979, 20.784], [1.686, 6.177, 22.841], [6.937, -0.19, 22.544], [3.434, 7.588, 22.356], [6.803, 7.365, 18.997], [3.358, 4.443, 16.592], [0.798, 4.49, 14.27], [5.101, 3.119, 16.918], [10.035, 6.868, 15.396], [1.411, 6.518, 20.663], [4.764, 9.019, 20.301], [8.368, 9.421, 14.166], [7.38, 5.97, 15.026], [0.957, 1.889, 18.177], [0.8, 2.248, 15.808], [8.147, 1.665, 14.026], [0.4, 7.814, 16.619], [5.748, 4.971, 17.537], [8.794, 2.224, 18.791], [0.654, 3.71, 19.97], [2.078, 7.069, 16.324], [8.893, 1.051, 16.564], [1.87, 0.853, 16.559], [6.106, 3.744, 20.12], [8.873, -0.153, 17.98], [5.31, 9.547, 16.893], [2.868, 0.646, 14.92]]}, "run_times": ["melt and quench of 2 cells with the learned potential PET-MAD, 64 runs (166 atoms): 2,887 to 5,037 s each on 4 vCPUs (AMD EPYC, Intel Xeon).", "r²SCAN relaxation, 128 runs (166 atoms): 111 to 1,310 s each on 16 vCPUs (AMD EPYC, Intel Xeon).", "HSE06 single point, 4 runs (166 atoms): 377 to 458 s each on 16 vCPUs (AMD EPYC)."]}